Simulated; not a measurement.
{"formula": "CsInNpSe3", "space_group": "P2_1/m", "property": "electric field gradients and quadrupole couplings", "method": {"name": "r²SCAN+rVV10", "program": "dft", "known_error": "In our tests on 74 crystals, none a known magnet or with a U, 83 quadrupole couplings lay typically 10% from the measured ones, but small ones can be far off, and in four salts with nearly degenerate d orbitals Fe's Mössbauer splittings were mostly 1.6 to 3 times too large."}, "notes": ["The gradients are for atoms at rest. Vzz is the tensor's principal value of largest size. A coupling is the size of eQVzz/h, for the isotope's tabulated quadrupole moment Q (Stone, IAEA, INDC(NDS)-0833, 2021). A site's number counts its element's sites in the structure's order.", "Spin–orbit coupling is left out, which can move the gradients at and beside In and Np. In our tests it moved some heavy elements' by next to nothing, and Bi's in Bi₂Se₃ by over half.", "The gradients are those of the magnetic state, whose order, uneven filling of the orbitals or slight distortion can give a site a gradient or an asymmetry that the structure's symmetry forbids. Where it makes a site's atoms differ, the largest is given. An NQR line leaves out the hyperfine field of that order, which would split it.", "The remaining notes are on the crystal's structure and ground state.", "A partly filled 5f shell has several states in r²SCAN, and a calculation can end in one that is up to 0.1 eV per atom above the lowest, with another gap and another ranking of the magnetic orders.", "The ground state's moments on neptunium are the spins alone, without the orbital moments that spin–orbit coupling brings. The real moments on neptunium, and their order, may be quite different, or they may vanish.", "r²SCAN puts the filled 5f levels of neptunium too high and the empty ones too low, which can close a gap, and then makes its magnetic order unreliable.", "r²SCAN+rVV10 can give a metal moments that are too large, or that the real one lacks, and can choose the wrong order."], "caution": "Some of these results are doubtful; see the notes after them.", "structure": {"cell": {"a": 9.139, "b": 4.101, "c": 11.538, "beta": 108.37}, "sites": [["Cs", "2e", 0.2394, 0.25, 0.2854], ["In", "2e", 0.1216, 0.25, 0.5708], ["Np", "2e", 0.6472, 0.25, 0.1527], ["Se", "2e", 0.1166, 0.25, 0.8019], ["Se", "2e", 0.5854, 0.25, 0.8922], ["Se", "2e", 0.6667, 0.25, 0.4099]], "relaxed_in": "r²SCAN+rVV10", "starting_structure": "a calculated one from the Alexandria database"}, "values": {"sites": {"Cs": {"Vzz_1e21_V_per_m2": 6.69, "asymmetry": 0.9, "isotope": "133Cs", "quadrupole_coupling_size_MHz": 0.554, "highest_NQR_line_MHz": 0.108}, "In": {"Vzz_1e21_V_per_m2": -7.13, "asymmetry": 0.38, "Vzz_axis": "at 54° to its shortest bond (to Se)", "isotope": "115In", "quadrupole_coupling_size_MHz": 133, "highest_NQR_line_MHz": 21.9}, "Np": {"Vzz_1e21_V_per_m2": null}, "Se1": {"Vzz_1e21_V_per_m2": 16.6, "asymmetry": 0.11}, "Se2": {"Vzz_1e21_V_per_m2": 1.05, "asymmetry": 0.75}, "Se3": {"Vzz_1e21_V_per_m2": -13.0, "asymmetry": 0.95}}}, "ground_state": {"method": "r²SCAN+rVV10", "program": "dft", "energy_above_hull_meV_per_atom": 58, "magnetic_order": "ferromagnetic", "kind_of_order_is_decided_in_this_method": false}, "notes_on_the_results": {"notes": ["In 10²¹ V/m², Vzz comes out as +8.31 (asymmetry 0.21) at Np. That isn't given as a value, since the f shell may be partly filled, and this calculation can't be relied on for which of its orbitals are filled.", "By Löwdin's projections, In's p orbital along the axis of Vzz holds 0.63 electrons, and the two across it 0.51 each on average. These counts move charge from anions to cations, so they compare only between sites with like neighbours, and to about 0.03 electron. In our tests an imbalance of under 0.2 electron followed the gradient poorly.", "At Cs, Se1, Se2 and Se3, a coarser mesh of k-points may change the gradient by up to a quarter, or by 0.04 × 10²¹ V/m² where it is small.", "Where the asymmetry is near 1, Vzz's sign and axis say little.", "The remaining notes are on the crystal's structure and ground state.", "The magnetic order is undecided, since the lowest states are too close to rank with confidence."]}, "run_times": {"this_property": ["r²SCAN+rVV10 single point with electric field gradients (12 atoms, 480 k-points, spin-polarised): 6.2 min on 32 vCPUs (AMD EPYC).", "r²SCAN+rVV10 single point with electric field gradients (12 atoms, 216 k-points, spin-polarised): 11 min on 16 vCPUs (Intel Xeon).", "r²SCAN+rVV10 single point (12 atoms, 240 k-points, spin-polarised): 17 min on 16 vCPUs (Intel Xeon).", "Together these used 11 vCPU-hours."]}}